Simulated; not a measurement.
{"property": "core-level binding energies and their shifts (XPS)", "surface": "hydroxylated monoclinic ZrO₂(-111), with 4.5 bridging OH per nm²", "species": "HfCl4 (hafnium tetrachloride), adsorbed whole. Its Hf is bonded to 2 O of the surface; 2 of its Cl are each bonded to 1 Zr of the surface. It accepts 1 hydrogen bond. Within the slab 1 Zr–O bond opened.", "structure_from": "r²SCAN+rVV10 in our DFT code relaxed it, after a search with a learned potential. It's the lowest structure found in which the adsorbate stays whole, and its reactions, which may lead lower, weren't searched for. In that functional it lies at -3.46 eV from the clean slab and the free adsorbate.", "series": ["Core levels after adsorption of compounds of Hf on hydroxylated monoclinic ZrO₂(-111), with 4.5 bridging OH per nm², changing the ligands", "Core levels after adsorption of the compounds MCl4 on hydroxylated monoclinic ZrO₂(-111), with 4.5 bridging OH per nm², changing the central atom M", "Core levels after adsorption of HfCl4 on hydroxylated crystalline oxides, changing the oxide", "Core levels after adsorption of HfCl4 on monoclinic ZrO₂(-111), changing how the surface is ended"], "slab": "The slab was cut from the bulk crystal, with 3 trilayers, of which the lowest is held. Water was split on it, at places that were sought with the learned potential PET-MAD and ranked in r²SCAN+rVV10. Its back has the same ending, which is held too. Here its cell has 12 H, 78 O, 36 Zr, Hf and 4 Cl in all, on 1.33 nm², which makes 0.75 of the added species per nm². Every OH bridges two Zr, whereas half of those on the like face of HfO₂ are terminal, so the two differ in their sites as well as their cation.", "definition": "A binding energy is the energy that takes one electron out of that atom's core shell, with the other electrons relaxed and the nuclei held, as in the main line of an X-ray photoelectron spectrum (XPS). It counts from the clean face's vacuum level, with the substrate's own lines held where they are on the clean face, as spectra are aligned in practice. A measured spectrum counts from the sample's Fermi level, and so lies several eV lower, so it's the distances between the lines here, the substrate's included, that compare with one. A shift is this line less the other, so that a positive one is a higher binding energy. Its initial-state part is the change in the depth of the shell's Kohn–Sham level without a hole, and its final-state part is the rest, which is negative where the hole is better screened. Satellites, multiplets and vibrations are left out.", "method": "Plane-wave PAW DFT in VASP 6.6.1, in r²SCAN, HSE06 and PBEsol, all on that one structure, with a cutoff of 450 eV, real-space projectors, Gaussian smearing of 0.05 eV, the Γ point, and the Coulomb kernel cut off across the vacuum. The PAW files are H, O, Zr_sv, Hf_sv_GW and Cl_GW. Each energy is the difference of two self-consistent total energies, with and without the hole (ΔSCF). The hole is spherical and has no spin, and the rest of the core is frozen. The runs have no spin. The electron leaves the slab. Our own classical correction turns the thin slab, with a hole in every cell, into a thick solid with one hole. It treats the hole as a charge in a layered dielectric (after Komsa and Pasquarello, Phys. Rev. Lett. 110, 095505, 2013), whose permittivity is the slab's own answer to a field in r²SCAN. With a hole the bands' fillings are held, with few or no empty bands, so VASP's warnings of too few bands and of their order are expected. The energy is minimised until a step gains under 3 meV, or for at most 16 steps (twice, if those still gain over 30), in PBEsol from the ground state's orbitals, and then in each other functional from the last one's. That aims at the state which grows out of the ground state, though where the hole pulls an empty level down, electrons can drift into it. Charges are Bader's, from critic2, and count the hole's own. They're only a rough guide to a shift, since a hole makes its atom's basin swell, and the border between two atoms of one element moves easily. So a species' gain of Bader electrons overstates what the hole draws from the slab, most of all where its atom is bonded to the surface. A bond here is a distance within about 0.4 Å of the sum of two covalent radii.", "scale": "The calculation gives only differences, so each functional is made to match one measured line of each element, which no shift depends on: Hf 4f7/2 at 14.2 eV from the Fermi level in hafnium (as given by the X-Ray Data Booklet), with HSE06 made to match r²SCAN on HfCl4 gas instead; Cl 2p3/2 at 207.39 eV in HCl gas (as given by Beach, 1985); Zr 3d5/2 at 178.8 eV from the Fermi level in zirconium (as given by the X-Ray Data Booklet), with HSE06 made to match r²SCAN on ZrCl4 gas instead; O 1s at 539.9 eV in H2O gas (as given by Ozaki et al., 2016). ", "known_errors": "Our lab check was on OH, water and small molecules on oxides, half of them on TiO₂. r²SCAN missed 14 measured shifts between two lines of one element in one sample by 0.30 eV on average, or 11% of their mean size (HSE06 by 0.31 eV and PBEsol by 0.29 eV), and by 1.1 at most, and had the right sign in 14 of the 14 of 0.2 eV or more. It missed 4 distances between lines of unlike elements by 0.34 eV on average, or 0.16% (HSE06 by 0.26 eV and PBEsol by 0.53 eV), and by 0.5 at most. That met our own marks. It had no case like this one, with such a species on this sort of substrate, so these values' errors may be larger. A transition metal's own line in a compound is less sure: r²SCAN missed 6 measured shifts of Ti, Cr, Fe and Co between gases by 0.45 eV on average, or 18% (HSE06 by 0.30 eV). The scale of Hf and Zr is set in a metallic crystal, and carries over to other materials less well. On such scales r²SCAN's binding energies of gases were off from measurements by -0.1 to +0.1 eV for Sn, -1.2 to -0.3 eV for Ti, -1.1 to -0.3 eV for Cr, +0.3 to +0.4 eV for Fe and +0.2 to +0.9 eV for Co (at most 0.3%), and no other element was tested. A distance between such a line and another element's has that error too, and shifts between like compounds should be surer. On the molecules by which we chose the PAW files, r²SCAN's shifts differed on average from those of all-electron PySCF, whose whole core relaxes, by 0.04 eV for Hf (2%; 3 molecules; 0.25 eV in the final-state part alone), 0.09 eV for Cl (3%; 7 molecules; 0.03 eV in the final-state part alone), 0.05 eV for Zr (2%; 4 molecules; 0.05 eV in the final-state part alone) and 0.03 eV for O (2%; 8 molecules; 0.05 eV in the final-state part alone). In tests on a few insulators and semiconductors, a line moved by 0.03 eV on average and 0.16 at most with the holes twice as far apart, at the same coverage (21 holes, in PBEsol); by 0.03 eV on average and 0.10 at most with a thicker slab (9 holes, in PBEsol); by 0.01 eV on average and 0.08 at most with a finer k-mesh (15 holes, in PBEsol); by 0.03 eV on average and 0.13 at most with a cutoff of 600 eV and exact projectors (9 holes, in r²SCAN). Between our thin slabs of one compound, the distance of the substrate's own lines from each other varies by up to about 0.4 eV (0.7 in SrTiO₃). No shift of a surface species from a free molecule was checked against measurements, and such a one also has the error of the face's vacuum level. The lines are for this coverage, and include the field of the species in the other cells. In three PBEsol tests outside metals, a quarter of the coverage moved a line by 0.14 to 0.37 eV, or 14 to 27% of the species' change to the vacuum level. A line also depends on its structure: bonds 0.02 Å shorter moved one molecule's Hf 4f by 0.22 eV.", "substrate": {"about": "Its own lines are of a hole on one atom near the clean slab's middle, which is only 5 Å under its outermost atoms, moved by their initial-state shifts to the mean of that element's atoms there.", "binding_energy_eV": {"Zr 3d5/2": {"r²SCAN": 186.1, "HSE06": 186.12, "PBEsol": 185.78}, "O 1s": {"r²SCAN": 534.66, "HSE06": 534.63, "PBEsol": 534.83}}, "standard_deviation_of_those_atoms'_levels_in_r²SCAN_eV": {"Zr": 0.05, "O": 0.22}, "electronic_permittivity_in_the_slab's_middle_in_r²SCAN": 4.9, "change_of_the_vacuum_level_from_the_clean_face's_in_r²SCAN_eV": 1.13}, "lines": [{"line": "Hf 4f7/2", "atom": "Hf1", "which_is": "Hf in HfCl4, bonded to 4 Cl, and to 2 O of the surface", "atoms_like_it_with_itself": 1, "bond_lengths_ang": {"Cl": [2.37, 2.42, 2.45, 2.55], "surface O": [2.09, 2.1]}, "height_over_the_clean_face's_outermost_heavy_atom_ang": 1.4, "binding_energy_eV": {"r²SCAN": 21.75, "HSE06": 21.76, "PBEsol": 21.34}, "shifts": [{"from": "free HfCl4's Hf bonded to 4 Cl", "eV": {"r²SCAN": -2.52, "HSE06": -2.51, "PBEsol": -2.55}, "initial-state_part_in_r²SCAN_eV": -1.31, "final-state_part_in_r²SCAN_eV": -1.21}], "in_r²SCAN": {"bader_charge_without_and_with_the_hole_e": [2.5, 2.54], "species'_gain_of_bader_electrons_with_the_hole": 0.35, "correction_for_the_hole's_images_already_included_eV": 2.69}}, {"line": "Cl 2p3/2", "atom": "Cl2", "which_is": "Cl in HfCl4, bonded to Hf, and to Zr of the surface", "atoms_like_it_with_itself": 2, "bond_lengths_ang": {"Hf": [2.45], "surface Zr": [2.9]}, "height_over_the_clean_face's_outermost_heavy_atom_ang": 1.2, "binding_energy_eV": {"r²SCAN": 203.54, "HSE06": 203.56, "PBEsol": 203.56}, "shifts": [{"from": "free HfCl4's Cl bonded to Hf", "eV": {"r²SCAN": -2.59, "HSE06": -2.59, "PBEsol": -2.58}, "initial-state_part_in_r²SCAN_eV": -1.29, "final-state_part_in_r²SCAN_eV": -1.3}], "in_r²SCAN": {"bader_charge_without_and_with_the_hole_e": [-0.67, 0.03], "species'_gain_of_bader_electrons_with_the_hole": 0.17, "range_of_the_like_atoms'_initial-state_shifts_from_this_one_eV": [0.0, 0.08], "correction_for_the_hole's_images_already_included_eV": 2.62}}, {"line": "Cl 2p3/2", "atom": "Cl3", "which_is": "Cl in HfCl4, bonded to Hf", "atoms_like_it_with_itself": 2, "bond_lengths_ang": {"Hf": [2.37]}, "height_over_the_clean_face's_outermost_heavy_atom_ang": 3.6, "binding_energy_eV": {"r²SCAN": 203.04, "HSE06": 203.05, "PBEsol": 203.09}, "shifts": [{"from": "free HfCl4's Cl bonded to Hf", "eV": {"r²SCAN": -3.09, "HSE06": -3.1, "PBEsol": -3.05}, "initial-state_part_in_r²SCAN_eV": -2.05, "final-state_part_in_r²SCAN_eV": -1.04}], "in_r²SCAN": {"bader_charge_without_and_with_the_hole_e": [-0.65, 0.09], "species'_gain_of_bader_electrons_with_the_hole": 0.2, "range_of_the_like_atoms'_initial-state_shifts_from_this_one_eV": [0.0, 0.29], "correction_for_the_hole's_images_already_included_eV": 2.92}}, {"line": "Zr 3d5/2", "atom": "Zr4", "which_is": "surface Zr bonded to 6 O, and to Cl of the species", "atoms_like_it_with_itself": 2, "bond_lengths_ang": {"O": [2.03, 2.07, 2.07, 2.15, 2.28, 2.3], "species Cl": [2.9]}, "height_over_the_clean_face's_outermost_heavy_atom_ang": -1.6, "binding_energy_eV": {"r²SCAN": 186.23, "HSE06": 186.26, "PBEsol": 185.9}, "shifts": [{"from": "the substrate's own line", "eV": {"r²SCAN": 0.13, "HSE06": 0.14, "PBEsol": 0.12}, "initial-state_part_in_r²SCAN_eV": 0.1, "final-state_part_in_r²SCAN_eV": 0.03}], "in_r²SCAN": {"bader_charge_without_and_with_the_hole_e": [2.63, 2.67], "range_of_the_like_atoms'_initial-state_shifts_from_this_one_eV": [0.0, 0.08], "correction_for_the_hole's_images_already_included_eV": 2.32}}, {"line": "O 1s", "atom": "O5", "which_is": "surface O bonded to 3 Zr, and to Hf of the species", "atoms_like_it_with_itself": 1, "bond_lengths_ang": {"Zr": [2.24, 2.28, 2.53], "species Hf": [2.09]}, "height_over_the_clean_face's_outermost_heavy_atom_ang": -0.7, "binding_energy_eV": {"r²SCAN": 534.97, "HSE06": 535.0, "PBEsol": 535.09}, "shifts": [{"from": "the substrate's own line", "eV": {"r²SCAN": 0.31, "HSE06": 0.37, "PBEsol": 0.26}, "initial-state_part_in_r²SCAN_eV": 0.34, "final-state_part_in_r²SCAN_eV": -0.03}], "in_r²SCAN": {"bader_charge_without_and_with_the_hole_e": [-1.37, -0.84], "correction_for_the_hole's_images_already_included_eV": 2.45}}, {"line": "O 1s", "atom": "O6", "which_is": "surface O bonded to H and Zr, and to Hf of the species", "atoms_like_it_with_itself": 1, "bond_lengths_ang": {"H": [0.96], "Zr": [2.17], "species Hf": [2.1]}, "height_over_the_clean_face's_outermost_heavy_atom_ang": 0.9, "binding_energy_eV": {"r²SCAN": 536.56, "HSE06": 536.57, "PBEsol": 536.59}, "shifts": [{"from": "the substrate's own line", "eV": {"r²SCAN": 1.9, "HSE06": 1.94, "PBEsol": 1.76}, "initial-state_part_in_r²SCAN_eV": 0.76, "final-state_part_in_r²SCAN_eV": 1.14}], "in_r²SCAN": {"bader_charge_without_and_with_the_hole_e": [-1.29, -0.86], "correction_for_the_hole's_images_already_included_eV": 2.59}}], "agreement_of_the_functionals": {"shifts_whose_sign_they_agree_on": 6, "shifts_whose_sign_they_disagree_on": 0, "their_mean_span": "0.07 eV, or 4% of the shifts' mean size"}, "clean_face's_top_atoms'_binding_energies_in_r²SCAN_eV": ["O bonded to H and 2 Zr, 0.0 Å deep: 535.68", "O bonded to H and 2 Zr, 0.3 Å deep: 536.22", "Zr bonded to 7 O, 1.2 Å deep: 186.55", "O bonded to 3 Zr, 1.2 Å deep: 534.07", "Zr bonded to 6 O, 1.7 Å deep: 185.88", "O bonded to 4 Zr, 2.6 Å deep: 534.58", "Zr bonded to 7 O, 2.0 Å deep: 186.24", "O bonded to 3 Zr, 1.8 Å deep: 534.34", "O bonded to 3 Zr, 2.8 Å deep: 534.17"], "structure": {"about": "In Å, with z along the outward normal. The atoms with lines are numbered, and the rest of the species and the slab's nearest atoms follow.", "cell_ang": [[11.97, 0.0, 0.0], [-4.981, 11.115, 0.0], [0.0, 0.0, 24.0]], "atoms": ["Hf1 0.00 0.00 0.00", "Cl2 1.68 -1.77 -0.17", "Cl3 0.41 0.63 2.25", "Zr4 0.79 -2.12 -2.92", "O5 0.10 -0.11 -2.09", "O6 0.98 1.80 -0.47", "Cl -1.68 -1.66 0.52", "Cl -2.02 1.46 -0.55", "H 0.80 2.56 0.08", "O 0.73 -2.49 -4.91", "O 2.74 -1.50 -3.21", "O -0.50 -3.61 -2.29", "H -2.95 -2.37 -0.98", "O 1.99 -3.89 -2.64", "Zr 1.34 2.03 -2.60", "Zr -1.82 0.40 -3.12", "O -1.30 -1.57 -3.69", "H 3.23 0.97 -0.82", "O 3.04 0.91 -1.76", "H 2.14 -7.10 -0.92", "O -0.46 1.94 -3.84", "H 4.30 -1.57 -0.92", "O 0.20 3.83 -2.27", "O -2.92 2.22 -3.29", "O -3.46 -2.80 -1.69", "O -3.69 -0.19 -2.69", "O 2.29 1.11 -4.18", "O 2.71 3.57 -2.60", "Zr 3.92 -3.29 -3.08", "O 4.80 -2.24 -1.41", "Zr 0.50 -5.52 -2.62", "O 2.22 -6.49 -1.66"]}, "run_times": ["the ground state of a slab in VASP, in PBEsol and then r²SCAN and then HSE06, with its answer to a field (131 atoms): 3,955 s on 16 vCPUs (AMD EPYC).", "a core hole of a slab in VASP, in PBEsol and then r²SCAN and then HSE06, 6 runs (131 atoms): 2,140 to 3,833 s each on 16 vCPUs (AMD EPYC, Intel Xeon)."]}